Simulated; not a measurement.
{"formula": "AuBi2", "space_group": "Fm-3m", "property": "Mössbauer parameters", "of": {"nucleus": "197Au"}, "method": {"name": "r²SCAN+rVV10", "program": "dft", "known_error": "In our tests on ten salts, and no alloy, its splittings missed the measured ones by 0.4 mm/s on average, and by as much where they were small."}, "notes": ["The parameters are for atoms at rest. They are calculated with harder PAW data than usual. Velocities are for the γ ray of 77.3 keV.", "The values leave out spin–orbit coupling."], "structure": {"cell": {"a": 6.987}, "sites": [["Au", "4a", 0, 0, 0], ["Bi", "8c", 0.25, 0.25, 0.25]], "relaxed_in": "r²SCAN+rVV10", "starting_structure": "a calculated one from the Alexandria database"}, "values": {"sites": {"Au": {"isomer_shift_mm_per_s": null, "quadrupole_splitting_mm_per_s": 0}}}, "ground_state": {"method": "r²SCAN+rVV10", "program": "dft", "energy_above_hull_meV_per_atom": 34, "magnetic_order": "none"}, "notes_on_the_results": {"notes": ["At Au the isomer shift comes out as +1.90 mm/s.", "By Löwdin's projections, Au's d orbitals hold 9.65 electrons. These counts move charge from anions to cations, so they compare only between sites with like neighbours, and to about 0.03 electron.", "The isomer shift is against a source in Pt, from the density at the nucleus by a straight line that is fitted to the measured shifts of 12 sites. It misses those by nearly a fifth of their range, so the shift isn't given as a value.", "The remaining notes are on the crystal's structure and ground state.", "Another structure of this formula, one built by analogy with a form of AuSb₂, in space group Pa-3, lies 34 meV per atom below the crystal."]}, "run_times": {"this_property": ["r²SCAN+rVV10 single point with electric field gradients, 2 runs (3 atoms, 800 eV cutoff): 20 s (17×17×17 k-mesh) and 41 s (23×23×23 k-mesh) on 4 vCPUs (AMD EPYC).", "r²SCAN+rVV10 single point (3 atoms, 14×14×14 k-mesh): 11 s on 4 vCPUs (AMD EPYC).", "Together these used 4.8 vCPU-minutes."]}}